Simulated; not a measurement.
{"property": "adsorption energy", "adsorbate": "TiCl4", "adsorbate_name": "titanium tetrachloride", "adsorbate_formula": "Cl4Ti", "surface": "bare wurtzite ZnO(10-10)", "series": ["Adsorption of the compounds MCl4 on bare wurtzite ZnO(10-10), changing the central atom M", "Adsorption of TiCl4 on the bare nonpolar faces of hexagonal semiconductors, changing the compound", "Adsorption of TiCl4 on bare oxides, changing the oxide", "Adsorption of TiCl4 on wurtzite ZnO(10-10), changing how the surface is ended"], "definition": "The energy of the slab with one adsorbate, less those of the relaxed clean slab and the free adsorbate, so that a negative one means binding. It has no zero-point, thermal or spin–orbit term.", "method": "Plane-wave PAW DFT, with a dipole correction and Gaussian smearing of 0.01 eV, extrapolated to none. r²SCAN+rVV10 relaxed the slabs at a cutoff of 570 eV with the Γ point. rev-vdW-DF2, RPBE-D3, HSE06-D3 and ωB97M-V are self-consistent single points on those structures, at 510 eV (570 for ωB97M-V). D3 is the dftd3 library's, with zero damping for RPBE and Becke–Johnson damping for HSE06. The free adsorbate is in a box, at Γ. The DFT code's cutoffs are the middle of a smooth edge, and its single points have its search for lower electronic states. The slab's runs have no spin, and that with the adsorbate was tested for a magnetic state.", "slab": "The slab was cut from the bulk crystal, with 4 bilayers, of which the lowest 2 are held. Its back is bare and relaxed. Its cell has 64 Zn and 64 O, and one adsorbate on one side, which is 0.75 per nm².", "search": "The learned potential PET-MAD with D3 and another learned potential proposed poses from 208 starts and 48 further moves. DFT took a few steps in 13 trials, and went on to relax 4. The search was for the whole molecule, and didn't look for its reactions, whose products may lie much lower. Starts were put in contact, so a barrier may lie between the gas and a structure here.", "known_errors": "Against 25 measured energies of small molecules on bare MgO, TiO₂ and ZnO, r²SCAN+rVV10 passed our check. It missed them by 0.12 eV on average (20% of their mean), always binding too strongly, and changes between like cases by 0.08 eV (23%). The other methods' errors in the energies were 9% in rev-vdW-DF2, 17% in RPBE-D3, 24% in HSE06-D3 and 19% in ωB97M-V. None of those adsorbates had Cl or Ti, so this case counts as unchecked. In 76 adsorptions of molecules on silicon and, less often, its oxide and nitride, mostly weak ones, the mean differences from our values corrected to CCSD(T) were 8% (0.05 eV) for r²SCAN+rVV10, 10% for rev-vdW-DF2, 12% for ωB97M-V, 15% for RPBE-D3 and 17% for HSE06-D3. In 70 random cases, two searches that were at least as thorough as this one differed by over 0.05 eV in five (by up to 1.2 eV, or about 50%), and in a sixth only one of them found a minimum with the molecule whole. So a lower structure is missed in a few per cent or more. In 25 cases, 1.3 to 2 times the area moved the energy by 0.02 eV on average (1%), and 0.19 at most. In 27 cases on nine crystalline faces, a slab half as thick again moved it by 0.01 eV on average (1%) and 0.08 at most, but on rutile TiO₂(110) the thickness moved it by up to 0.3 eV (12%).", "adsorption_energy_eV": {"r²SCAN+rVV10": -3.33, "rev-vdW-DF2": -2.79, "RPBE-D3": -2.83, "HSE06-D3": -3.5, "ωB97M-V": -3.4}, "agreement": "The 5 functionals agree on the sign. They span 0.71 eV, or 21% of r²SCAN+rVV10's value.", "lower_product_from_another_start": {"about": "So in r²SCAN+rVV10 the whole adsorbate is at best metastable. The barrier to this wasn't calculated and may be high, and other products may lie lower.", "binding": "It is split into Cl3Ti (bonded to the surface's O and Zn) and Cl (bonded to the surface's Zn). Within the adsorbate 1 Ti–Cl bond opened. Within the slab 1 Zn–O bond opened and 1 Zn–O bond formed.", "energy_from_the_same_zero_eV": {"r²SCAN+rVV10": -3.44, "rev-vdW-DF2": -2.95, "RPBE-D3": -3.06, "HSE06-D3": -3.68, "ωB97M-V": -3.62}}, "log10_of_the_desorption_rate_per_s": {"about": "Only an estimate, which takes the binding energy for the barrier. Its prefactor of 1e16 per second is assumed, and could be off by two or three powers of ten. Each 0.1 eV of error in the energy is about another, and r²SCAN+rVV10 mostly binds too strongly, so the true rate is probably higher, and may lie outside the range. A reaction may come first.", "150 °C": {"r²SCAN+rVV10": -24, "range_over_the_functionals": [-26, -17]}, "300 °C": {"r²SCAN+rVV10": -13, "range_over_the_functionals": [-15, -9]}}, "in_r²SCAN+rVV10": {"geometry": {"about": "A bond here is a distance within 0.4 Å of the sum of two covalent radii, or 0.3 Å with H.", "binding": "Its Ti is bonded to 2 O of the surface; 4 of its Cl are each bonded to 1 Zn of the surface.", "bonds_to_the_surface": {"adsorbate Ti (which had bonds to 4 Cl) to surface O (which had bonds to 3 Zn)": {"ang": [1.87, 1.87], "bond_index_ICOBI": [0.98, 0.98]}, "adsorbate Cl (which had bonds to 1 Ti) to surface Zn (which had bonds to 3 O)": {"ang": [2.29, 2.29, 2.34, 2.34], "bond_index_ICOBI": [0.27, 0.27, 0.24, 0.24]}}, "height_of_its_lowest_Ti_over_the_outermost_O_ang": 1.23, "its_most_changed_bonds_free_and_adsorbed_ang": {"Ti–Cl": [[2.172, 2.518], [2.172, 2.518], [2.172, 2.487], [2.172, 2.487]]}, "largest_move_in_the_slab_but_for_H_ang": {"Zn": 0.67}, "shortest_distance_to_its_periodic_images_ang": 6.93}, "parts_of_the_energy_eV": {"straining_the_slab": 3.37, "straining_the_adsorbate": 4.77, "joining_the_two_in_those_shapes": -11.47}, "rVV10's_term_within_the_whole_eV": -0.59, "bader_charges_e": {"net_on_the_adsorbate's_atoms": -0.26, "at_its_closest_bonds_before_and_after": {"adsorbate Ti (which had bonds to 4 Cl)": [2.03, 2.15], "surface O (which had bonds to 3 Zn)": [-1.25, -1.19], "adsorbate Cl (which had bonds to 1 Ti)": [-0.51, -0.59], "surface Zn (which had bonds to 3 O)": [1.25, 1.27]}}, "dipole_of_the_free_adsorbate_debye": 0.0, "shift_of_the_vacuum_level_on_adsorption_eV": 0.54, "vibrations": {"about": "Harmonic and unscaled. The slab is fixed but for atoms bonded to the adsorbate (unless 6.5 or more times as heavy as their partner), so some modes are partly the slab's. The zero-point change is with all of it fixed. The adsorbed list has only modes with over 12% of their kinetic energy on the adsorbate, so it may lack the Ti–O stretching against the surface, in which mostly the slab's lighter atom moves. Modes against the surface are rough, and those under 100 cm⁻¹ aren't listed.", "free_per_cm": [505, 502, 502, 384, 133, 133, 133, 113, 113], "adsorbed_per_cm": [637, 514, 409, 335, 312, 289, 279, 269, 242, 225, 215, 211, 205, 198, 196, 183, 174, 165, 162, 154, 131, 128, 126, 113], "change_of_zero_point_energy_on_adsorption_eV": 0.04}, "other_relaxed_structures": [{"binding": "Its Ti is bonded to 2 O of the surface; 2 of its Cl are each bonded to 1 Zn of the surface; 1 of its Cl is bonded to 2 Zn of the surface.", "closest_bonds": ["adsorbate Ti (which had bonds to 4 Cl) to surface O (which had bonds to 3 Zn), 1.93 Å", "adsorbate Ti (which had bonds to 4 Cl) to surface O (which had bonds to 3 Zn), 1.93 Å"], "energy_from_the_same_zero_eV": -3.1}], "structure": {"about": "In Å, from the slab's nearest atom, with z along the outward normal.", "cell_ang": [[12.903, 0.0, 0.0], [0.0, 10.392, 0.0], [0.0, 0.0, 30.0]], "adsorbate": ["Ti 1.30 0.16 1.34", "Cl 2.85 -1.53 2.36", "Cl -0.26 -1.53 2.36", "Cl 2.86 1.94 2.12", "Cl -0.26 1.94 2.12"], "nearest_atoms_of_the_slab": ["O 0.00 0.00 0.00", "O 2.60 0.00 0.00", "Zn -0.30 -2.09 0.14", "Zn 2.90 -2.09 0.14", "Zn 2.90 3.30 0.22", "Zn -0.30 3.30 0.22", "Zn 1.30 0.86 -1.27", "O 1.30 2.69 -0.82", "O 4.46 2.54 -0.77", "O -1.86 2.54 -0.77", "Zn 4.47 0.60 -0.63", "Zn -1.88 0.60 -0.63", "O 1.30 -2.65 -0.76", "O -1.89 -2.62 -0.76", "O 4.49 -2.62 -0.76", "O 2.92 5.17 0.15", "O -0.32 5.17 0.15"]}}, "orbital_levels_from_the_vacuum_eV": {"about": "A thin slab's edges differ from a thick crystal's, and may be those of either face. An empty level within 1.2 eV of the vacuum is left out.", "r²SCAN+rVV10": {"clean_slab_over_the_whole_zone": {"highest_filled": -5.9, "lowest_empty": -4.64}, "free_adsorbate": {"highest_filled": -8.6, "lowest_empty": -4.53}, "with_the_adsorbate_on_the_mesh": {"highest_filled": -6.45, "lowest_empty": -5.15, "shares_of_those_on_the_adsorbate": [0.0, 0.1]}}, "HSE06": {"clean_slab_over_the_whole_zone": {"highest_filled": -6.7, "lowest_empty": -4.16}, "free_adsorbate": {"highest_filled": -9.23, "lowest_empty": -4.11}, "with_the_adsorbate_on_the_mesh": {"highest_filled": -7.27, "lowest_empty": -4.69, "shares_of_those_on_the_adsorbate": [0.0, 0.11]}}}, "runs_below": "They are those on the slab with its adsorbate, and any that ran out of memory. The references' had like inputs, and are left out with their warnings. The first steps were stopped after six on purpose, which the DFT code can call a failure.", "run_times": ["relaxations with a learned potential, and not DFT (133 atoms): 24 s on one shared H100.", "search for poses with the learned potential PET-MAD-S 1.6.0 and D3 (133 atoms): 922 s on 16 vCPUs (AMD EPYC).", "r²SCAN+rVV10 first steps from several poses in the DFT code, 4 runs (133 atoms): 214 to 487 s each on 8 vCPUs (AMD EPYC).", "r²SCAN+rVV10 relaxation, 2 runs (133 atoms): 77 to 91 s each on 8 vCPUs (AMD EPYC, Intel Xeon).", "r²SCAN+rVV10 forces at displaced structures, for vibrations, in the DFT code (133 atoms): 2,303 s on 8 vCPUs (AMD EPYC).", "r²SCAN+rVV10 single point, 3 runs (133 atoms): 183 to 273 s each on 8 vCPUs (AMD EPYC).", "rev-vdW-DF2 and RPBE single points, 2 runs (133 atoms): 42 to 65 s each on 8 vCPUs (AMD EPYC).", "HSE06 single point, 2 runs (133 atoms): 13 to 15 s each on one H200.", "ωB97M-V single point, 2 runs (133 atoms): 20 to 21 s each on one H200."]}